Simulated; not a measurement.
{"title": "Diffusion of H through θ-TaN, as an interstitial", "series": ["H in conducting nitrides, between the sites", "Light impurities in θ-TaN, between the sites"], "method": "Plane-wave PAW DFT in VASP 6.6.1, in a neutral periodic cell of the ideal crystal, of fixed size, with no spin–orbit coupling. The supercells have no spin, though PBEsol tested the guest's main structures for a moment. The learned potentials PET-OMat-S 1.0 and PET-MAD-S 1.6 proposed structures and shaped the optimiser's steps, and give none of the values. r²SCAN relaxed them with quicker settings: a coarse 2×2×2 k-mesh, a smearing of 0.2 eV, a cutoff of 400 eV, and softer PAW datasets, some with fewer semicore shells. Those also gave the guest's force constants, by central differences with the host held still. Its final energies are single points at 500 eV, with the recommended or harder datasets, on a 5×5×5 mesh in the coarse mesh's density (Harris's energy), extrapolated from a smearing of 0.1 eV to none. For those each structure was given any symmetry that it had within 0.1 Å, and stretched to those datasets' lattice, which was relaxed at 800 eV. r²SCAN+rVV10, PBEsol and RPBE gave single points at those structures on the coarse mesh, stretched to each one's own lattice (for r²SCAN+rVV10 only to first order, by the pressure), and take r²SCAN's correction for the mesh and its force constants. Each relaxed its own gases and elements.", "search": "Between them the potentials found 10 forms and tried 45 paths. r²SCAN's runs on those that could matter numbered 10 for single points, 2 for relaxations and 2 for searches for saddles. Each new saddle that converged was followed down to its ends. Twenty random cases were searched again, harder and from another seed but with the same potentials. They gave no path that was over 0.02 eV (1%) lower. The guest may push out a host atom that stays near, but the crystal has no other defect. In a real film, grain boundaries are often much faster than the lattice.", "definitions": "A migration barrier is the highest saddle of the lowest path found on which the guest can travel without end in those directions, over its lowest form. Directions are on the conventional cell's three axes. The diffusivity is a lone interstitial's, from harmonic transition-state theory for each hop found, summed over the crystal's network of them. It counts only the guest's own vibrations, and leaves out the host's, tunnelling, recrossing, expansion, melting and changes of phase. The theory fails where a barrier is under a few kT, and an error of 0.1 eV is 0.75 decades at 400 °C. The activation energy and D₀ are those of the tangent to ln D against 1/kT. The permeability is the interstitials' steady flux times a film's thickness, with 1 bar of each named gas on one side and no guest on the other. It assumes a dilute solution, surfaces in equilibrium with the gases, and that no compound of the guest forms, so under a reactive gas it's only a coefficient, to be scaled down to the guest's real activity. A relaxation volume is the defect's swelling of the crystal at a fixed shape: the rise in the cell's pressure times its volume, over the bulk modulus for an even scaling of the perfect crystal. A free crystal's can differ much where the crystal is anisotropic or its atoms shift under pressure, and a small one even in sign. The strain energy is roughly what the even swelling would release, and hasn't been taken off.", "known_errors": "The main method was set against measurements of hydrogen in compounds: 1 of its activation energies was off by 22% (0.10 eV too high). That had too few cases for a verdict. Any other quantity here is unchecked. In tests, a still finer mesh moved barriers by up to 0.04 eV (3%) in eight cases, harder datasets at 600 eV by up to 0.01 eV (1%) in six, and a self-consistent density by as much in five. The fine mesh's own correction can be 0.2 eV (about 10%), so the path that the coarse one chose may not be quite the lowest. The cell's size wasn't tested. Relaxation volumes come from the coarse mesh, and were up to 12% off for five interstitials, and probably about 20% for copper's vacancy, though one doubtful test gave 50%. A hop that seemed to lie well under the highest had only one single point, which can miss its top.", "host": {"name": "θ-TaN", "structure": "WC type", "space_group": "P-6m2 (187)", "r²SCAN lattice constants, Å": [2.94, 2.94, 2.888], "r²SCAN bulk modulus, under a uniform stretch with no relaxation, GPa": 361, "supercell": "128 sites, about 12 Å or more from their images", "formation energy, eV per atom": {"r²SCAN": -1.31, "r²SCAN+rVV10": -1.39, "PBEsol": -1.33, "RPBE": -0.95}, "r²SCAN mean Bader charges, e": {"Ta": 1.62, "N": -1.62}}, "traps": "In r²SCAN, the N vacancy binds this guest by 0.45 eV. In r²SCAN, the Ta vacancy binds this guest by 1.29 eV. Such traps lower the effective diffusivity, but not the steady permeation by interstitials.", "values": {"migration barrier along [0 0 1], eV": {"static": {"r²SCAN": 1.79, "r²SCAN+rVV10": 1.79, "PBEsol": 1.53, "RPBE": 1.63}, "with zero-point energies": {"r²SCAN": 1.68, "r²SCAN+rVV10": 1.68, "PBEsol": 1.42, "RPBE": 1.52}}, "migration barrier in all three dimensions, eV": {"static": {"r²SCAN": 2.57, "r²SCAN+rVV10": 2.59, "PBEsol": 2.45, "RPBE": 2.39}, "with zero-point energies": {"r²SCAN": 2.56, "r²SCAN+rVV10": 2.58, "PBEsol": 2.44, "RPBE": 2.38}}, "agreement": "r²SCAN, r²SCAN+rVV10, PBEsol and RPBE put the lowest static barrier from 1.53 to 1.79 eV, a spread of 15% of r²SCAN's value.", "diffusivity in the fastest direction": {"direction, in r²SCAN at 400 °C": "along [0 0 1]", "log₁₀ D, with D in m²/s": {"100 °C": {"r²SCAN": -28.4, "r²SCAN+rVV10": -28.4, "PBEsol": -24.9, "RPBE": -26.3}, "400 °C": {"r²SCAN": -18.1, "r²SCAN+rVV10": -18.1, "PBEsol": -16.1, "RPBE": -16.9}, "800 °C": {"r²SCAN": -13.3, "r²SCAN+rVV10": -13.2, "PBEsol": -12.0, "RPBE": -12.5}}, "activation energy at 400 °C, eV": {"r²SCAN": 1.73, "r²SCAN+rVV10": 1.72, "PBEsol": 1.46, "RPBE": 1.57}, "log₁₀ D₀ at 400 °C, with D₀ in m²/s": {"r²SCAN": -5.2, "r²SCAN+rVV10": -5.2, "PBEsol": -5.2, "RPBE": -5.2}}, "diffusivity in the slowest direction": {"direction, in r²SCAN at 400 °C": "within the (0 0 1) plane", "log₁₀ D, with D in m²/s": {"100 °C": {"r²SCAN": -40.5, "r²SCAN+rVV10": -40.8, "PBEsol": -39.0, "RPBE": -38.2}, "400 °C": {"r²SCAN": -25.0, "r²SCAN+rVV10": -25.1, "PBEsol": -24.1, "RPBE": -23.6}, "800 °C": {"r²SCAN": -17.7, "r²SCAN+rVV10": -17.8, "PBEsol": -17.2, "RPBE": -16.9}}, "activation energy at 400 °C, eV": {"r²SCAN": 2.59, "r²SCAN+rVV10": 2.61, "PBEsol": 2.47, "RPBE": 2.41}, "log₁₀ D₀ at 400 °C, with D₀ in m²/s": {"r²SCAN": -5.6, "r²SCAN+rVV10": -5.6, "PBEsol": -5.6, "RPBE": -5.6}}, "r²SCAN's diffusivity of deuterium over that of H": {"100 °C": 0.35, "400 °C": 0.53, "800 °C": 0.62}, "log₁₀ of the permeability in the fastest direction, in atoms m⁻¹ s⁻¹": {"under H₂": {"100 °C": {"r²SCAN": -17.2, "r²SCAN+rVV10": -16.8, "PBEsol": -12.6, "RPBE": -17.2}, "400 °C": {"r²SCAN": -0.7, "r²SCAN+rVV10": -0.5, "PBEsol": 1.8, "RPBE": -0.7}, "800 °C": {"r²SCAN": 6.9, "r²SCAN+rVV10": 7.1, "PBEsol": 8.5, "RPBE": 6.9}}}}, "the lowest form, in r²SCAN": {"form": "The guest lies 1.7 Å from the nearest site, which is one of Ta.", "guest's nearest atoms' distances, Å": {"Ta": [1.77, 1.77, 1.77], "N": [2.25, 2.25, 2.25, 2.25, 2.25, 2.25]}, "guest's Bader charge, e": -0.46, "guest's Bader volume, Å³": 3.3, "quanta of the guest's vibrations, meV": [97, 262, 262], "relaxation volume, Å³": 2.3, "strain energy of the fixed cell, eV": 0.0, "atoms around the guest (x y z from it, Å)": "Ta -1.53 -0.88 0.00; Ta 0.00 1.77 0.00; Ta 1.53 -0.88 0.00; N 1.49 0.86 -1.45; N 1.49 0.86 1.45; N 0.00 -1.72 -1.45; N 0.00 -1.72 1.45; N -1.49 0.86 -1.45; N -1.49 0.86 1.45; Ta -1.47 -0.85 -2.89; Ta -1.47 -0.85 2.89; Ta 0.00 1.70 -2.89; Ta 0.00 1.70 2.89; Ta 1.47 -0.85 -2.89; Ta 1.47 -0.85 2.89; Ta 0.00 -3.40 0.00; Ta -2.95 1.70 0.00; Ta 2.95 1.70 0.00"}, "the highest saddle for travel along [0 0 1], in r²SCAN": {"on a hop in which": "the guest moves 2.89 Å", "form": "The guest lies 1.12 Å from the nearest site, which is one of N.", "guest's nearest atoms' distances, Å": {"N": [1.11]}, "guest's Bader charge, e": 0.34, "guest's Bader volume, Å³": 1.6, "quanta of the guest's vibrations across the path, meV": [139, 261], "relaxation volume, Å³": 2.3, "strain energy of the fixed cell, eV": 0.0, "atoms around the guest (x y z from it, Å)": "N 0.96 0.56 0.00; N -0.49 -1.99 0.00; N -1.97 0.57 0.00; Ta -0.52 1.45 1.48; Ta -0.52 1.45 -1.48; Ta 0.99 -1.17 1.48; Ta 0.99 -1.17 -1.48; Ta -1.97 -1.14 1.45; Ta -1.97 -1.14 -1.45; N 0.97 0.56 -2.90; N 0.97 0.56 2.90; N 2.44 -1.99 0.00; N -0.50 3.11 0.00; Ta 2.44 1.41 1.46; Ta 2.44 1.41 -1.46"}, "the highest saddle for travel in all three dimensions, in r²SCAN": {"on a hop in which": "the guest moves 2.94 Å", "form": "The guest lies 0.81 Å from the nearest site, which is one of N. Site with no atom of its own within 0.7 Å: N (0.8 Å from the guest). An atom of N (1.0 Å from the guest) lies off the sites, or shares one.", "guest's nearest atoms' distances, Å": {"N": [1.05]}, "guest's Bader charge, e": 0.11, "guest's Bader volume, Å³": 1.8, "quanta of the guest's vibrations across the path, meV": [241, 352], "relaxation volume, Å³": 3.9, "strain energy of the fixed cell, eV": 0.01, "atoms around the guest (x y z from it, Å)": "N 0.91 -0.52 0.00; Ta -0.82 0.47 1.53; Ta -0.82 0.47 -1.53; N -0.77 2.13 0.00; N -2.23 -0.40 0.00; Ta 2.20 0.45 1.47; Ta 2.20 0.45 -1.47; Ta 0.71 -2.13 1.47; Ta 0.71 -2.13 -1.47; N 0.71 -0.41 -2.90; N 0.71 -0.41 2.90; N 2.18 2.13 0.00; N -0.75 -2.95 0.00; Ta -2.23 -2.10 1.44; Ta -2.23 -2.10 -1.44; Ta 0.70 2.98 1.44; Ta 0.70 2.98 -1.44"}, "path": {"about": "These hops can be repeated without end, with any steps between forms that differ by under 0.35 Å, which are taken to have no barrier and aren't listed. Energies here are r²SCAN's with the quicker settings, which can be 0.1 eV or more off, over form A, which is the lowest. A form with no energy wasn't fully relaxed in DFT, and its shape may be a learned potential's.", "forms": {"A": {"energy, eV": 0.0, "form": "The guest lies 1.7 Å from the nearest site, which is one of Ta.", "guest's nearest atoms' distances, Å": {"Ta": [1.77, 1.77, 1.77], "N": [2.25, 2.25, 2.25, 2.25, 2.25, 2.25]}}}, "hops": [{"from": "A", "to": "A", "in which": "the guest moves 2.89 Å", "top, eV": 1.8}]}, "run_times": ["a perfect crystal, relaxed in r²SCAN in VASP, 3 runs (1 to 2 atoms): 60 to 240 s each on 32 vCPUs (AMD EPYC, Intel Xeon).", "a perfect crystal, relaxed in PBEsol in VASP, 2 runs (1 to 2 atoms): 65 to 66 s each on 32 vCPUs (AMD EPYC, Intel Xeon).", "a perfect crystal, relaxed in RPBE in VASP, 2 runs (1 to 2 atoms): 53 to 106 s each on 32 vCPUs (AMD EPYC).", "a perfect crystal, relaxed in r²SCAN+rVV10 in VASP, 2 runs (1 to 2 atoms): 73 to 127 s each on 32 vCPUs (AMD EPYC).", "a reference gas, relaxed in r²SCAN in VASP, with its vibrations, 2 runs (2 atoms): 197 to 351 s each on 16 vCPUs (AMD EPYC).", "a reference gas, relaxed in PBEsol in VASP, with its vibrations, 2 runs (2 atoms): 131 to 195 s each on 16 vCPUs (AMD EPYC).", "a reference gas, relaxed in RPBE in VASP, with its vibrations, 2 runs (2 atoms): 90 to 185 s each on 16 vCPUs (AMD EPYC).", "a reference gas, relaxed in r²SCAN+rVV10 in VASP, with its vibrations, 2 runs (2 atoms): 550 to 1,448 s each on 16 vCPUs (AMD EPYC).", "single points in r²SCAN and r²SCAN+rVV10 in VASP, with Bader charges by critic2, and r²SCAN's levels on the fine mesh, 4 runs (128 to 129 atoms): 2,767 to 5,795 s each on 32 vCPUs (AMD EPYC, Intel Xeon).", "a PBEsol single point in VASP, on the coarse mesh, 4 runs (128 to 129 atoms): 506 to 916 s each on 16 vCPUs (AMD EPYC, Intel Xeon).", "a RPBE single point in VASP, on the coarse mesh, 4 runs (128 to 129 atoms): 821 to 1,029 s each on 16 vCPUs (AMD EPYC).", "a search for forms and paths with the learned potential PET-OMat-S 1.0, which only proposes structures (129 atoms): 492 s on 8 vCPUs (Intel Xeon).", "a search for forms and paths with the learned potential PET-MAD-S 1.6, which only proposes structures (129 atoms): 785 s on 8 vCPUs (Intel Xeon).", "the choice of the next runs, with any further paths from the learned potential PET-OMat-S 1.0, 5 runs: 2 to 3 s each on 4 vCPUs (AMD EPYC).", "a r²SCAN single point in VASP, to screen a proposed structure, 10 runs (129 atoms): 500 to 860 s each on 16 vCPUs (AMD EPYC, Intel Xeon).", "a r²SCAN relaxation in VASP, with the guest's force constants, 2 runs (129 atoms): 1,330 to 4,815 s each on 32 vCPUs (AMD EPYC, Intel Xeon).", "a r²SCAN search for a saddle in VASP, with the guest's force constants and a descent to its ends, 2 runs (129 atoms): 2,686 to 3,682 s each on 32 vCPUs (AMD EPYC).", "PBEsol single points in VASP, with and without spin, 2 runs (129 atoms): 1,146 to 1,755 s each on 16 vCPUs (AMD EPYC, Intel Xeon)."]}